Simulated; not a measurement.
{"formula": "CdV2O(PO4)2", "space_group": "Pnma", "property": "relaxed structure and formation energy", "method": {"name": "r²SCAN+U (U = 1 eV on V)", "program": "dft", "known_error": "On oxides and halides with a U in our tests, it missed measured formation enthalpies by 0.03 eV per atom and volumes by 1% on average. Its competing phases and elements may have used any of our builds. Put on one zero, their energies agreed within 0.13 meV per atom in nine of ten, but about one magnetic run in fifty ended in another state."}, "notes": ["A learned potential took the relaxation's first steps, and DFT finished it. No distortion of lower symmetry was looked for, except any that an order of spins or orbitals brings, so the crystal may be unstable against one.", "The hull is built from a list of measured and predicted phases of these elements, in the same method. Most of those were relaxed by a learned potential and then loosely by DFT, which in a few left the potential's cell as it was.", "The energies of the metals with a U, and of O₂, F₂ and Cl₂, each have a shift that is fitted to measured formation enthalpies.", "A label such as V1 counts that element's sites, in the structure's order.", "The formation energy is relative to hcp Cd, V's fitted energy, black P (measured enthalpies usually start from red P or else from white P, which lies higher) and O₂'s fitted energy.", "Our list of phases has no other structure of this formula, so none was compared.", "In our tests on oxides, the gap in r²SCAN with a U missed measured ones by 0.5 eV on average, and was about as often too wide as too narrow.", "r²SCAN+U can choose the wrong magnetic order, or give one to a crystal that really has none."], "caution": "Some of these results are doubtful; see the notes after them.", "values": {"formation_energy_eV_per_atom": -2.441, "energy_above_hull_meV_per_atom": 0, "band_gap_eV": 1.11, "gap_is_direct": true, "least_direct_gap_eV": 1.11, "density_g_per_cm3": 4.24, "volume_Å3_per_atom": 11.77, "magnetic_order": "ferromagnetic", "kind_of_order_is_decided_in_this_method": false, "net_moment_μB_per_formula_unit": 4.0, "dimensions_of_bonding": 3, "is_polar": false, "nearest_neighbours_Å": {"P–O": 1.49, "V–O": 1.91, "Cd–O": 2.29}, "neighbours": {"Cd": "6 O at 2.29 to 2.47 Å [CdO₆ octahedron, angles 61 to 111°]", "V1 and V2": "6 O at 1.91 to 2.17 Å [VO₆ octahedron, uneven bonds, angles 70 to 111°]", "P1 and P2": "4 O at 1.49 to 1.55 Å", "O1": "1 P at 1.49 Å and 1 V at 1.98 Å (P–O–V 159°)", "O2": "3 V (1 at 1.91 and 2 at 1.97 Å)", "O3, O4, O6 and O7": "1 P at 1.55 Å, 1 V at 1.97 to 2.17 Å and 1 Cd at 2.29 to 2.47 Å", "O5": "1 P at 1.55 Å and 2 V at 2.07 Å"}, "shortest_distances_of_other_pairs_Å": {"V–V": 3.16, "Cd–V": 3.67}, "lowest_mixture_of_other_formulas": [{"formula": "Cd3V4(PO4)6", "space_group": "P-1", "share_of_atoms": 0.881, "formation_energy_eV_per_atom": -2.427, "structure_is_from": "the Materials Project"}, {"formula": "V2O3", "space_group": "C2/c", "share_of_atoms": 0.119, "formation_energy_eV_per_atom": -2.517, "structure_is_from": "the Materials Project"}], "energy_above_that_mixture_meV_per_atom": -3}, "measured": ["Measured at an unlisted temperature: a = 14.308 Å, b = 6.318 Å and c = 7.248 Å (Boudin et al., Journal of Solid State Chemistry, 1994; COD 1001605). The relaxed volume is 0.6% larger. In the measured cell, the relaxed fractional coordinates put every atom within 0.08 Å of its measured place.", "Measured: volume 11.70 Å³/atom (diffraction)."], "structure": {"cell": {"a": 14.393, "b": 6.315, "c": 7.25}, "sites": [["Cd", "4c", 0.2217, 0.25, 0.1236], ["V", "4a", 0, 0, 0], ["V", "4c", 0.1223, 0.25, 0.6512], ["P", "4c", 0.3074, 0.25, 0.6093], ["P", "4c", 0.4319, 0.25, 0.1288], ["O", "4c", 0.0005, 0.25, 0.5248], ["O", "4c", 0.0504, 0.25, 0.8733], ["O", "4c", 0.2349, 0.25, 0.4519], ["O", "4c", 0.2473, 0.25, 0.786], ["O", "4c", 0.481, 0.25, 0.3184], ["O", "8d", 0.1315, 0.5486, 0.1035], ["O", "8d", 0.1355, 0.5593, 0.6235]], "relaxed_in": "r²SCAN+U (U = 1 eV on V)", "before_relaxation": {"source": "a measured one from the Crystallography Open Database", "space_group": "Pnma", "cell": {"a": 14.308, "b": 6.318, "c": 7.248}, "sites": [["Cd", "4c", 0.221, 0.25, 0.1207], ["V", "4a", 0, 0, 0], ["V", "4c", 0.1217, 0.25, 0.6488], ["P", "4c", 0.3074, 0.25, 0.6101], ["P", "4c", 0.4309, 0.25, 0.1317], ["O", "4c", 0.004, 0.25, 0.517], ["O", "4c", 0.052, 0.25, 0.871], ["O", "4c", 0.2364, 0.25, 0.453], ["O", "4c", 0.2469, 0.25, 0.785], ["O", "4c", 0.4785, 0.25, 0.32], ["O", "8d", 0.1316, 0.549, 0.105], ["O", "8d", 0.1357, 0.561, 0.62]]}}, "notes_on_the_results": {"notes": ["Through its 6 O, Cd shares an edge with 1 P, and corners with 6 V and 4 P. Through its 6 O, V1 shares edges with 2 V, and corners with 2 Cd, 2 V (V–O–V 126°) and 4 P. Through its 6 O, V2 shares an edge with 1 P, and corners with 4 Cd, 2 V (V–O–V 126°) and 3 P. Through its 4 O, P1 shares an edge with 1 V, and corners with 4 Cd and 2 V. Through its 4 O, P2 shares an edge with 1 Cd, and corners with 5 V.", "The relaxed crystal is itself among the listed phases, one from the Materials Project, and the Materials Project or the COD lists a sample in its space group.", "The magnetic order is undecided, since the lowest states are too close to rank with confidence.", "The gap depends on the order: in r²SCAN+U and on the same k-points, another state, with opposed spins and no net moment, has a gap that is 0.17 eV wider.", "Occupations of the d shells' natural orbitals, out of 1 for each spin, with U = 1 eV on V: V1, majority 0.99, 0.98, 0.28, 0.20, 0.18 and minority 0.21, 0.16, 0.10, 0.06, 0.05; V2, majority 0.98, 0.97, 0.26, 0.22, 0.13 and minority 0.21, 0.20, 0.10, 0.07 × 2.", "The electrons with a U may settle in several states, and this is the lowest that a search found in this cell.", "The band gap is direct, at Γ. Both edges of the gap belong to the majority spin. The conduction bands are as low at the zone-boundary point k = (0, 0, 0.5), to within 0.01 eV. Here k is in the reciprocal axes of the conventional cell."]}, "run_times": {"relaxation_and_ground_state": ["The learned potential PET-OMat, first guess at the structure, which DFT may not use (56 atoms): 18 s on 4 vCPUs (AMD EPYC).", "r²SCAN+U single point, 40 runs (spin-polarised): from 19 s (56 atoms, 18 k-points, light settings) to 3.5 min (112 atoms, 32 k-points) on 16 vCPUs, summing to 27 min.", "r²SCAN+U single point, 3 runs (56 atoms, light settings): from 26 s to 36 s (both of those: 8 k-points, spin-polarised) on 4 vCPUs (AMD EPYC), summing to 93 s.", "r²SCAN+U search for the lowest filling of the orbitals (56 atoms, 4 k-points, spin-polarised, light settings): 2.7 min on 16 vCPUs (AMD EPYC).", "r²SCAN+U search for the lowest filling of the orbitals (56 atoms, 4 k-points, spin-polarised, light settings): 57 s on 4 vCPUs (AMD EPYC).", "r²SCAN+U relaxation (56 atoms, 18 k-points, spin-polarised, 7 steps): 50 s on 16 vCPUs (AMD EPYC).", "r²SCAN+U single point with band energies, 2 runs (56 atoms, 64 k-points, spin-polarised): 47 s (bands at 9 k-points) and 82 s (bands at 36 k-points) on 16 vCPUs (AMD EPYC).", "Together these used 8.8 vCPU-hours."]}}